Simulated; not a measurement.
{"formula": "Cs8Br3Cl4", "space_group": "C2/m", "property": "relaxed structure and formation energy", "method": {"name": "r²SCAN+rVV10", "program": "dft"}, "notes": ["A learned potential took the relaxation's first steps, and DFT finished it. No distortion of lower symmetry was looked for, except any that an order of spins or orbitals brings, so the crystal may be unstable against one.", "A label such as Cs1 counts that element's sites, in the structure's order.", "The formation energy is relative to bcc Cs, solid Br₂ and Cl₂ molecules.", "Our list of phases has no other structure of this formula, so none was compared.", "Its gap is called direct or indirect in the zone of the magnetic cell, which is twice as large as the crystal's primitive cell and folds its bands.", "r²SCAN+rVV10 can choose the wrong magnetic order, or give one to a crystal that really has none."], "structure": {"cell": {"a": 14.167, "b": 14.17, "c": 10.024, "beta": 135}, "sites": [["Cs", "4g", 0, 0.2542, 0], ["Cs", "4h", 0, 0.2537, 0.5], ["Cs", "4i", 0.2574, 0, 0.5081], ["Cs", "4i", 0.2585, 0, 0.0082], ["Br", "2a", 0, 0, 0], ["Br", "4e", 0.25, 0.25, 0], ["Cl", "2b", 0, 0.5, 0], ["Cl", "2d", 0, 0.5, 0.5], ["Cl", "4f", 0.25, 0.25, 0.5]], "relaxed_in": "r²SCAN+rVV10", "before_relaxation": {"source": "a calculated one from the Alexandria database", "space_group": "C2/m", "cell": {"a": 14.503, "b": 14.513, "c": 10.247, "beta": 134.92}, "sites": [["Cs", "4g", 0, 0.2533, 0], ["Cs", "4h", 0, 0.255, 0.5], ["Cs", "4i", 0.2576, 0, 0.5072], ["Cs", "4i", 0.2597, 0, 0.0109], ["Br", "2a", 0, 0, 0], ["Br", "4e", 0.25, 0.25, 0], ["Cl", "2b", 0, 0.5, 0], ["Cl", "2d", 0, 0.5, 0.5], ["Cl", "4f", 0.25, 0.25, 0.5]]}}, "values": {"formation_energy_eV_per_atom": -2.017, "energy_above_hull_meV_per_atom": 55, "cohesive_energy_eV_per_atom": 3.08, "band_gap_eV": 0.58, "gap_is_direct": false, "least_direct_gap_eV": 0.78, "density_g_per_cm3": 3.37, "volume_Å3_per_atom": 47.44, "magnetic_order": "antiferromagnetic", "kind_of_order_is_decided_in_this_method": true, "net_moment_μB_per_formula_unit": 0.0, "dimensions_of_bonding": 3, "is_polar": false, "nearest_neighbours_Å": {"Cs–Cl": 3.48, "Cs–Br": 3.54}, "neighbours": {"Cs1": "3 Cl (1 at 3.48 and 2 at 3.54 Å) and 3 Br (2 at 3.54 and 1 at 3.60 Å) [CsCl₃Br₃ octahedron]", "Cs2": "3 Cl (1 at 3.49 and 2 at 3.54 Å) and 2 Br at 3.54 Å [CsCl₃Br₂ square pyramid]", "Cs3": "4 Cl (2 at 3.49 and 2 at 3.54 Å) and 1 Br at 3.60 Å [CsCl₄Br square pyramid]", "Cs4": "2 Cl at 3.48 and 3.49 Å and 3 Br (2 at 3.54 and 1 at 3.60 Å) [CsCl₂Br₃ square pyramid]", "Br1": "6 Cs at 3.60 Å", "Br2": "6 Cs at 3.54 Å", "Cl1 and Cl2": "6 Cs at 3.48 to 3.49 Å", "Cl3": "6 Cs at 3.54 Å"}, "lowest_mixture_of_other_formulas": [{"formula": "CsCl", "space_group": "Pm-3m", "share_of_atoms": 0.533, "formation_energy_eV_per_atom": -2.341, "structure_is_from": "the Materials Project"}, {"formula": "CsBr", "space_group": "Pm-3m", "share_of_atoms": 0.4, "formation_energy_eV_per_atom": -2.06, "structure_is_from": "the Materials Project"}, {"formula": "Cs", "share_of_atoms": 0.067}], "energy_above_that_mixture_meV_per_atom": 55}, "notes_on_the_results": {"notes": ["The hull is built from a list of measured and predicted phases of these elements, in the same method. Most of those were relaxed by a learned potential and then loosely by DFT, which in a few left the potential's cell as it was. Unlike the crystal, the competing phases and elements weren't searched for opposed orders of spins that no one atom holds, which could lower some of them.", "Each spin is spread over several atoms or lies between them. The spin density's absolute value adds up to 0.96 μB per formula unit, and the moments within atomic spheres, without their signs, to 0.11. The state that counts as parallel spins has a net moment of 1.00 μB per formula unit."], "on_the_method": {"known_error": "On compounds with a large volume per atom in our tests, it missed measured formation enthalpies by 0.06 eV per atom and volumes by 1.7% on average. Its competing phases and elements may have used any of our builds. Put on one zero, their energies agreed within 0.13 meV per atom in nine of ten, but about one magnetic run in fifty ended in another state."}}, "run_times": {"relaxation_and_ground_state": ["The learned potential PET-MAD, first guess at the structure, which DFT may not use (15 atoms): 15 s on 4 vCPUs (AMD EPYC).", "r²SCAN+rVV10 single point, 12 runs (spin-polarised): from 9 s (15 atoms, 16 k-points, light settings) to 27 s (30 atoms, 8 k-points, light settings) on 16 vCPUs (Intel Xeon), summing to 3.0 min.", "r²SCAN+rVV10 single point (15 atoms, 16 k-points, light settings): 18 s on 4 vCPUs (Intel Xeon).", "r²SCAN+rVV10 relaxation, 6 runs (15 atoms): from 16 s (3×3×3 k-mesh, 5 steps) to 39 s (60 k-points, spin-polarised, 2 steps) on 16 vCPUs (Intel Xeon), summing to 2.7 min.", "r²SCAN+rVV10 single point, 16 runs (spin-polarised): from 29 s (15 atoms, 2×2×2 k-mesh, light settings) to 3.7 min (30 atoms, 30 k-points) on 4 vCPUs (Intel Xeon), summing to 22 min.", "r²SCAN+rVV10 single point, 6 runs (30 atoms, spin-polarised): from 40 s (64 k-points) to 2.2 min (32 k-points) on 16 vCPUs (Intel Xeon), summing to 8.1 min.", "r²SCAN+rVV10 relaxation (30 atoms, 30 k-points, spin-polarised, 2 steps): 68 s on 16 vCPUs (Intel Xeon).", "r²SCAN+rVV10 single point with band energies, 2 runs (30 atoms, 30 k-points, spin-polarised): 69 s (bands at 45 k-points) and 1.9 min (bands at 34 k-points) on 16 vCPUs (Intel Xeon).", "Together these used 6.3 vCPU-hours."]}}